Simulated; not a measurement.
{"material": "amorphous SiO₂/largely crystalline HfO₂ with an oxide layer of 75% Li and 25% Pr", "family": "dipole layers between amorphous silica and largely crystalline hafnia", "design": {"dopant": "Pr", "codopant": "Li", "share": 75}, "added_cations_1e14_per_cm2": {"Li": 5.44, "Pr": 1.81}, "method": "Learned potentials made this structure. NEP89 quenched the two films, and PET-MAD relaxed them, and then, with every mass set to 25 u, melted the middle of the stack at 5000 K, held it at 3200 K for 4.5 ps, cooled it to 1400 K in 9 ps and then to 100 K, and relaxed it. r²SCAN in our DFT code at 500 eV (PAW, Γ point, dipole correction) then relaxed it for up to 12 steps, towards 0.12 eV/Å. Atoms tagged 0 stayed where the potentials put them, and those tagged 2 moved as one body. The undoped stacks' and crystalline oxides' values were calculated beforehand in our DFT code, with the same PAW files. A threshold shift is the vacuum step of a blank, which is the same stack with a layer of HfO₂, less this stack's. The learned potential is poor for open 4f shells, so it melted La in place of Pr, and only the DFT relaxation tells the two apart. There Pr is trivalent, with its 4f electrons held in the core, so their levels are left out of the gap.", "check_against_measurements": "This method missed its check: for six elements, differences between mean shifts were 0.32 V off, where 0.25 was allowed and predicting no change gives 0.44. That supports a large change's direction, and not its size. The other quantities are unchecked. No measured shift was compared for Li. No measured shift was compared for Pr.", "limits": "There is no silicon channel, gate metal or fixed charge, and the layer was put at the interface by hand. The potentials have no explicit long-range electrostatics. PET-MAD's energies favour large dipoles more than r²SCAN's do, so it probably exaggerates differences between layers. The slab's free faces can set its gap. The melt's height is fixed by an assumed volume for each oxide, which the added thickness mostly repeats.", "note": "This is one small glass. Its step scatters from glass to glass by 0.6 to 1.2 V, depending on the layer, so only the mean of many is a prediction. A state's shares are as our DFT code divides it among the atoms, and another division would give other shares.", "caution": "Some of these results are doubtful; see the notes after them.", "zero_of_the_shifts": "The blank only adds HfO₂ to HfO₂, which should shift nothing, yet its vacuum step lies 0.26 ± 0.05 V from that of the stack with no layer, for an unknown cause. So the zero of these shifts is unsure by about that much, and those from the blank were mostly more negative than the measured ones.", "threshold_shift_of_all_cells_V": {"mean": -0.906, "standard_error": 0.068, "cells": 128, "mean_from_the_stack_with_no_layer": -0.641}, "r2SCAN": {"vacuum_step_hafnia_less_silica_eV": -0.83, "slab_gap_eV": 4.389, "highest_filled_state_shares": {"O": 0.96, "Si": 0.0, "Hf": 0.04, "Li": 0.0, "Pr": 0.0}, "lowest_empty_state_shares": {"O": 0.49, "Si": 0.02, "Hf": 0.43, "Li": 0.01, "Pr": 0.04}, "threshold_shift_V": -0.69, "largest_force_left_eV_per_angstrom": 0.097, "dopants": {"Li": {"effective_coordination_number": 2.88, "oxygen_bond_angstrom": 1.933, "share_of_its_oxygens_on_Si": 0.62, "share_of_its_oxygens_on_Hf": 0.75}, "Pr": {"effective_coordination_number": 5.31, "oxygen_bond_angstrom": 2.428, "share_of_its_oxygens_on_Si": 0.17, "share_of_its_oxygens_on_Hf": 0.83}}, "Si_O_Si_bridges": 39, "oxygens_on_one_Si": 18, "O_O_bonds": 0}, "structure_from_the_learned_potentials": {"cell_angstrom": [10.5, 10.5, 28.0], "elements": "O Si O Si O O O Si O O Si Si O O Si Si O Si O Si O O O O O O Si O O Si Si O Si O O O O O O O O O Si O Si Si Si Si O O O O O O O O Si Si O O O O Si Si O O Si O O O O Si O O Hf O Hf O O O O O O O Hf Hf O Hf O O O O O O O O O O O Hf O Hf O O O Hf Hf O Hf O Hf O O O O Hf O O O O O Hf Hf Hf O Hf O Hf O O O O O Hf Hf O Hf Hf Hf O Hf O Hf O O Li Li Li Pr Li O Li O Pr O Li O O", "tags": "10011010111001110001011000111001110010000001100101111000100010110011111012112111111111122212211122222221211122212221212122211111222121122221112211111111111111", "positions_angstrom": [[8.85, 0.235, 12.896], [8.084, 5.656, 6.57], [2.458, 1.23, 7.767], [3.168, 1.31, 16.446], [4.14, 6.294, 9.939], [4.621, 7.228, 5.476], [2.16, 3.243, 9.835], [8.967, 0.831, 7.155], [3.912, 7.992, 12.019], [6.17, 8.064, 10.473], [3.459, 4.58, 13.6], [7.81, 8.662, 6.772], [7.625, 8.585, 8.405], [8.345, 6.586, 10.596], [3.285, 6.714, 11.26], [6.671, 9.26, 9.52], [8.011, 5.58, 8.199], [2.859, 3.557, 5.738], [8.404, 7.239, 6.244], [7.189, 7.27, 11.455], [5.014, 1.647, 7.213], [7.721, 4.402, 13.479], [7.124, 2.289, 17.013], [6.356, 9.006, 6.14], [0.539, 3.223, 7.935], [4.599, 8.04, 7.939], [5.552, 2.238, 11.312], [9.332, 4.252, 9.994], [5.277, 8.927, 14.249], [5.016, 5.669, 5.89], [3.93, 6.607, 8.365], [7.472, 10.245, 10.544], [1.232, 7.391, 9.194], [3.184, 5.433, 12.246], [9.648, 1.973, 6.206], [4.716, 5.544, 7.467], [1.14, 0.803, 10.372], [10.43, 6.488, 8.923], [6.643, 5.344, 5.806], [5.637, 10.237, 8.729], [2.336, 6.854, 8.123], [2.965, 3.714, 7.349], [6.07, 1.26, 8.36], [6.131, 1.454, 12.559], [3.862, 8.546, 13.559], [10.417, 3.417, 6.416], [4.815, 8.59, 6.41], [8.758, 4.214, 14.738], [9.85, 0.458, 8.449], [9.847, 9.472, 10.793], [7.985, 8.37, 12.398], [0.724, 3.556, 12.294], [1.783, 7.047, 10.699], [3.967, 4.629, 5.143], [7.546, 1.38, 7.713], [0.984, 8.976, 9.014], [8.546, 9.777, 11.689], [3.644, 0.997, 6.624], [3.87, 9.921, 6.194], [9.304, 4.615, 6.186], [4.013, 1.765, 11.191], [1.226, 3.705, 5.434], [9.067, 5.708, 9.442], [6.264, 4.747, 12.875], [8.76, 9.914, 6.367], [3.258, 1.998, 5.378], [0.207, 10.234, 9.641], [2.989, 9.933, 13.573], [6.184, 2.165, 9.728], [6.345, 6.293, 12.393], [8.543, 0.414, 18.221], [2.073, 2.758, 8.301], [8.414, 2.941, 19.228], [3.258, 9.173, 21.036], [6.695, 1.26, 18.727], [8.51, 7.944, 19.158], [1.506, 8.058, 21.321], [1.326, 8.252, 19.19], [7.509, 0.101, 15.354], [3.395, 2.746, 17.091], [8.906, 5.338, 18.478], [5.955, 5.606, 18.099], [0.882, 1.284, 13.101], [1.864, 1.496, 15.433], [1.19, 10.352, 14.372], [3.063, 8.786, 18.366], [2.8, 10.489, 17.39], [10.257, 0.145, 22.424], [8.505, 4.243, 22.85], [5.004, 4.242, 22.857], [5.438, 2.894, 19.1], [8.508, 1.437, 22.799], [1.508, 9.497, 22.848], [10.304, 7.351, 16.616], [5.04, 4.674, 13.966], [3.131, 7.383, 14.388], [10.256, 9.173, 21.035], [8.505, 9.495, 22.85], [5.006, 6.686, 22.8], [3.258, 5.393, 22.426], [10.253, 1.396, 20.839], [3.258, 0.142, 22.427], [1.503, 6.687, 22.793], [5.61, 10.343, 17.934], [1.502, 1.438, 22.796], [10.362, 3.734, 18.684], [10.253, 6.913, 18.548], [2.698, 7.498, 16.972], [6.756, 0.143, 22.426], [3.259, 3.923, 21.035], [8.505, 2.807, 21.324], [10.114, 10.354, 15.692], [6.752, 3.924, 21.036], [3.258, 1.396, 20.844], [5.007, 9.494, 22.853], [0.968, 3.254, 14.227], [6.751, 6.647, 20.844], [3.01, 3.018, 13.368], [6.754, 9.174, 21.034], [1.57, 2.963, 19.281], [10.256, 6.645, 20.84], [8.505, 8.058, 21.324], [6.755, 5.392, 22.428], [1.54, 6.859, 15.429], [4.854, 8.072, 19.135], [8.935, 1.296, 16.483], [9.292, 2.634, 14.551], [2.093, 2.121, 11.512], [1.509, 4.245, 22.85], [3.258, 6.646, 20.842], [5.01, 1.437, 22.802], [10.199, 2.739, 17.031], [8.508, 6.684, 22.794], [5.812, 9.892, 15.957], [7.302, 4.166, 17.886], [10.257, 3.921, 21.035], [5.006, 8.056, 21.325], [1.508, 2.807, 21.322], [10.257, 5.393, 22.423], [1.038, 5.359, 18.283], [6.638, 7.421, 18.48], [2.315, 4.913, 14.767], [5.005, 2.806, 21.327], [6.755, 1.398, 20.842], [6.83, 8.155, 16.654], [7.937, 3.186, 9.484], [7.43, 1.07, 13.703], [9.922, 0.032, 19.45], [3.394, 4.336, 18.542], [9.638, 1.891, 12.664], [0.642, 8.32, 14.33], [4.428, 1.075, 13.553], [4.452, 0.85, 15.536], [8.845, 8.494, 15.06], [5.866, 3.844, 11.588], [0.577, 4.299, 10.541], [7.935, 4.627, 16.045], [10.223, 4.958, 14.649]]}, "structure_after_r2SCAN": {"cell_angstrom": [10.5, 10.5, 28.0], "elements": "O Si O Si O O O Si O O Si Si O O Si Si O Si O Si O O O O O O Si O O Si Si O Si O O O O O O O O O Si O Si Si Si Si O O O O O O O O Si Si O O O O Si Si O O Si O O O O Si O O Hf O Hf O O O O O O O Hf Hf O Hf O O O O O O O O O O O Hf O Hf O O O Hf Hf O Hf O Hf O O O O Hf O O O O O Hf Hf Hf O Hf O Hf O O O O O Hf Hf O Hf Hf Hf O Hf O Hf O O Li Li Li Pr Li O Li O Pr O Li O O", "tags": "10011010111001110001011000111001110010000001100101111000100010110011111012112111111111122212211122222221211122212221212122211111222121122221112211111111111111", "positions_angstrom": [[8.863, 0.209, 12.894], [8.084, 5.656, 6.57], [2.458, 1.23, 7.767], [3.209, 1.353, 16.313], [4.146, 6.261, 9.924], [4.621, 7.228, 5.476], [2.168, 3.251, 9.829], [8.967, 0.831, 7.155], [3.931, 7.971, 11.952], [6.162, 8.065, 10.453], [3.459, 4.557, 13.578], [7.81, 8.662, 6.772], [7.625, 8.585, 8.405], [8.343, 6.604, 10.588], [3.285, 6.681, 11.238], [6.67, 9.264, 9.515], [8.011, 5.58, 8.199], [2.859, 3.557, 5.738], [8.404, 7.239, 6.244], [7.172, 7.273, 11.436], [5.014, 1.647, 7.213], [7.729, 4.406, 13.352], [7.168, 2.349, 16.868], [6.356, 9.006, 6.14], [0.539, 3.223, 7.935], [4.599, 8.04, 7.939], [5.544, 2.249, 11.287], [9.312, 4.264, 10.008], [5.264, 8.859, 14.203], [5.016, 5.669, 5.89], [3.93, 6.607, 8.365], [7.466, 10.246, 10.545], [1.234, 7.39, 9.194], [3.198, 5.392, 12.211], [9.648, 1.973, 6.206], [4.716, 5.544, 7.467], [1.154, 0.806, 10.331], [10.43, 6.488, 8.923], [6.643, 5.344, 5.806], [5.637, 10.237, 8.729], [2.336, 6.854, 8.123], [2.965, 3.714, 7.349], [6.07, 1.26, 8.36], [6.166, 1.487, 12.523], [3.853, 8.508, 13.494], [10.417, 3.417, 6.416], [4.815, 8.59, 6.41], [8.756, 4.233, 14.618], [9.85, 0.458, 8.449], [9.846, 9.478, 10.783], [7.976, 8.364, 12.388], [0.736, 3.543, 12.277], [1.782, 7.024, 10.692], [3.967, 4.629, 5.143], [7.546, 1.38, 7.713], [0.984, 8.976, 9.014], [8.544, 9.769, 11.676], [3.644, 0.997, 6.624], [3.87, 9.921, 6.194], [9.304, 4.615, 6.186], [4.021, 1.736, 11.176], [1.226, 3.705, 5.434], [9.07, 5.719, 9.442], [6.243, 4.752, 12.826], [8.76, 9.914, 6.367], [3.258, 1.998, 5.378], [0.209, 10.235, 9.63], [2.997, 9.903, 13.498], [6.169, 2.182, 9.708], [6.316, 6.302, 12.365], [8.577, 0.498, 18.104], [2.073, 2.758, 8.301], [8.499, 3.036, 19.034], [3.333, 9.299, 20.841], [6.729, 1.319, 18.562], [8.58, 8.058, 18.988], [1.58, 8.185, 21.126], [1.38, 8.333, 19.013], [7.516, 0.142, 15.27], [3.466, 2.819, 16.861], [8.915, 5.446, 18.318], [5.938, 5.644, 17.96], [0.87, 1.256, 13.023], [1.878, 1.482, 15.334], [1.195, 10.326, 14.277], [3.13, 8.863, 18.22], [2.833, 10.586, 17.317], [10.331, 0.272, 22.229], [8.58, 4.369, 22.655], [5.079, 4.369, 22.663], [5.505, 3.01, 18.922], [8.582, 1.563, 22.604], [1.583, 9.623, 22.653], [10.273, 7.438, 16.467], [5.045, 4.651, 13.941], [3.084, 7.326, 14.26], [10.33, 9.299, 20.84], [8.579, 9.621, 22.655], [5.08, 6.812, 22.606], [3.332, 5.519, 22.231], [10.328, 1.522, 20.645], [3.333, 0.268, 22.232], [1.578, 6.813, 22.598], [5.626, 10.414, 17.8], [1.577, 1.565, 22.602], [10.431, 3.84, 18.452], [10.29, 7.011, 18.385], [2.723, 7.62, 16.801], [6.831, 0.27, 22.232], [3.333, 4.049, 20.84], [8.579, 2.934, 21.129], [10.138, 10.387, 15.613], [6.827, 4.05, 20.842], [3.332, 1.522, 20.649], [5.081, 9.62, 22.659], [0.975, 3.229, 14.217], [6.825, 6.773, 20.65], [3.018, 2.997, 13.338], [6.828, 9.301, 20.839], [1.627, 3.101, 19.088], [10.33, 6.771, 20.645], [8.579, 8.185, 21.129], [6.829, 5.518, 22.233], [1.503, 6.856, 15.339], [4.941, 8.138, 18.951], [8.972, 1.347, 16.356], [9.24, 2.636, 14.443], [2.097, 2.114, 11.493], [1.583, 4.371, 22.655], [3.332, 6.772, 20.648], [5.084, 1.563, 22.608], [10.287, 2.807, 16.815], [8.582, 6.81, 22.599], [5.839, 9.887, 15.85], [7.314, 4.223, 17.755], [10.332, 4.047, 20.84], [5.081, 8.182, 21.13], [1.582, 2.933, 21.128], [10.332, 5.519, 22.228], [1.083, 5.46, 17.957], [6.711, 7.427, 18.355], [2.313, 4.891, 14.737], [5.08, 2.932, 21.132], [6.829, 1.524, 20.648], [6.908, 8.189, 16.535], [7.787, 3.354, 9.55], [7.471, 1.157, 13.669], [10.011, 0.13, 19.281], [3.488, 4.406, 18.35], [9.647, 1.889, 12.585], [0.628, 8.321, 14.202], [4.443, 1.06, 13.468], [4.467, 0.826, 15.41], [8.838, 8.569, 14.94], [5.837, 3.864, 11.53], [0.563, 4.304, 10.57], [7.924, 4.685, 15.904], [10.229, 4.953, 14.563]]}, "notes_on_the_results": {"known_limit": "Where our DFT code holds a lanthanide's 4f shell in the core, it uses pslibrary's PAW files with an added f projector. That projector was set by agreement with VASP, so a repeat in VASP isn't wholly independent. "}, "run_times": ["melt and quench of 2 cells with the learned potential PET-MAD, 64 runs (158 atoms): 2,025 to 6,160 s each on 4 vCPUs (AMD EPYC, Intel Xeon).", "r²SCAN relaxation in our DFT code, 128 runs (158 atoms): 114 to 981 s each on 16 vCPUs (AMD EPYC, Intel Xeon).", "HSE06 single point in our DFT code, 4 runs (158 atoms): 711 to 928 s each on 16 vCPUs (Intel Xeon)."]}